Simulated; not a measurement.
{"formula": "ScVO2Cl2", "space_group": "Pmm2", "property": "magnetic ground state among collinear orders", "method": {"name": "r²SCAN+U+rVV10 (U = 1 eV on V)", "program": "dft", "known_error": "On oxides and halides with a U in our tests, it told rightly whether a magnet has a net moment or is an antiferromagnet in 158 of 184, missed measured ordered moments by 0.3 μB on average, and gave an order to 10 of 11 that really have none. Its competing phases and elements may have used any of our builds. Put on one zero, their energies agreed within 0.13 meV per atom in nine of ten, but about one magnetic run in fifty ended in another state."}, "notes": ["The moments are spins alone, and a site's is that within a sphere whose radius is about 0.4 of its atom's shortest bond.", "In our tests on oxides, the gap in r²SCAN with a U missed measured ones by 0.5 eV on average, and was about as often too wide as too narrow."], "caution": "Some of these results are doubtful; see the notes after them.", "values": {"magnetic_order": "antiferromagnetic", "kind_of_order_is_decided_in_this_method": true, "net_moment_μB_per_formula_unit": 0.0, "site_moments_μB": {"V": [1.55, -1.55]}, "list_of_orders": [{"order": "the ground state's order (spins opposed in none of the V–V pairs at 3.40 Å, all at 3.85 Å and all at 7.98 Å)", "energy_meV_per_magnetic_atom": -12.1}, {"order": "spins opposed in none of the V–V pairs at 3.40 Å, all at 3.85 Å and none at 7.98 Å", "energy_meV_per_magnetic_atom": -12.1}, {"order": "spins opposed in half of the V–V pairs at 3.40 Å, all at 3.85 Å and all at 7.98 Å", "energy_meV_per_magnetic_atom": -11.8}, {"order": "spins opposed in all of the V–V pairs at 3.40 Å, all at 3.85 Å and all at 7.98 Å", "energy_meV_per_magnetic_atom": -10.0}, {"order": "parallel spins", "energy_meV_per_magnetic_atom": 0}]}, "structure": {"cell": {"a": 3.403, "b": 3.846, "c": 7.982}, "sites": [["Sc", "1a", 0, 0, 0], ["V", "1d", 0.5, 0.5, 0.2327], ["O", "1b", 0, 0.5, 0.0791], ["O", "1c", 0.5, 0, 0.162], ["Cl", "1b", 0, 0.5, 0.4426], ["Cl", "1c", 0.5, 0, 0.7718]], "relaxed_in": "r²SCAN+U+rVV10 (U = 1 eV on V)", "starting_structure": "a calculated one from the Open Quantum Materials Database"}, "ground_state": {"method": "r²SCAN+U+rVV10", "program": "dft", "energy_above_hull_meV_per_atom": 28}, "notes_on_the_results": {"notes": ["By their coarse meshes of k-points, the list's energies can be several meV off.", "Spins are parallel out to 3.40 Å, and opposed in all of the V–V pairs at 3.85 Å and in all at 5.14 Å. The spins form alternating (011) layers, 3.5 Å apart. The pairs that O bridges at over 140° are V–O–V at 3.85 Å (147°), all opposed.", "This is the lowest state found from 11 collinear starts. The list's distances and energies, per V, are from rougher runs with fewer k-points, on the structure relaxed from parallel spins. With the two compared states relaxed and with the full k-points, this state lies 12.3 meV per V below parallel spins. The list leaves out further states, from −10.0 up.", "The electrons with a U may settle in several states, and this is the lowest that a search found in this cell."]}}